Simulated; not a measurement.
{"series": "Core levels of the products of the adsorption of water and the alcohols, ROH, on bare Ti(0001)", "what_changes": "the group R", "about": "These values are gathered from the members' own records, and the series may have further members that aren't given here. A pair of members is compared in the methods that have both. The methods disagree on it if two put it in opposite orders, each by more than any stated margin, and it's otherwise too close to tell if one is within that margin. Signs are counted likewise. A percentage is null where the mean size is within the margin. Agreement between methods doesn't show that they're right.", "quantities": [{"quantity": "O 1s binding energy from the Fermi level, in eV", "methods_and_checks": ["Plane-wave PAW DFT in VASP 6.6.1, as the difference of total energies with and without a core hole, corrected on a surface for the hole's periodic images. Each functional takes the same structure, which r²SCAN+rVV10 in our DFT code relaxed, mostly from a learned potential's proposal. Each element's binding energies are tied to one measured line, so the functionals' agreement on their size shows little, and it's their changes between members that test them. The runs have a frozen core, and on our test molecules r²SCAN's 2p shifts of Al, Si, P and S were on average 6 to 7% larger than all-electron PySCF's, by up to 0.6 eV, and some metals' were off by as large a share or more. A small shift whose initial- and final-state parts nearly cancel can be off by a larger one. A member with unlike atoms of an element gives the sort that its note names. Unless the quantity names an element, that atom can be of another element from one member to the next, as the one that binds comes first. Outside metals each face has its own zero, its vacuum level, so a change of binding energy between faces includes that of their potentials, and spectra wouldn't show it as it stands. Members can differ in their site and coverage, and their own records have the known errors."], "members": [{"member": "MeOH", "note": "1s of O in CH3O, bonded to C, and to 3 Ti of the surface; its sort is unchecked against measurements", "r²SCAN": 532.43, "RPBE": 532.38, "PBEsol": 532.54}, {"member": "EtOH", "note": "1s of O in C2H5O, bonded to C, and to 3 Ti of the surface; its sort is unchecked against measurements", "r²SCAN": 532.33, "RPBE": 532.29, "PBEsol": 532.46}, {"member": "iPrOH", "note": "1s of O in C3H7O, bonded to C, and to 3 Ti of the surface; its sort is unchecked against measurements", "r²SCAN": 532.22, "RPBE": 532.18, "PBEsol": 532.35}], "agreement": {"margin": 0.1, "all methods": {"on_each_member's_sign": {"agree": 3, "disagree": 0}, "on_each_pair's_order": {"agree": 2, "disagree": 0, "too_close_to_tell": 1}}, "RPBE against r²SCAN": {"on_each_member's_sign": {"agree": 3, "disagree": 0}, "on_each_pair's_order": {"agree": 2, "disagree": 0, "too_close_to_tell": 1}, "mean_difference": -0.0433, "mean_absolute_difference_as_percent_of_the_mean_size": 0.0, "mean_absolute_difference_in_changes_between_members_as_percent_of_their_mean_size": 4.8}, "PBEsol against r²SCAN": {"on_each_member's_sign": {"agree": 3, "disagree": 0}, "on_each_pair's_order": {"agree": 2, "disagree": 0, "too_close_to_tell": 1}, "mean_difference": 0.123, "mean_absolute_difference_as_percent_of_the_mean_size": 0.0, "mean_absolute_difference_in_changes_between_members_as_percent_of_their_mean_size": 9.5}}}, {"quantity": "shift of the named atom's line from the free molecule's, in eV", "methods_and_checks": ["Plane-wave PAW DFT in VASP 6.6.1, as the difference of total energies with and without a core hole, corrected on a surface for the hole's periodic images. Each functional takes the same structure, which r²SCAN+rVV10 in our DFT code relaxed, mostly from a learned potential's proposal. Each element's binding energies are tied to one measured line, so the functionals' agreement on their size shows little, and it's their changes between members that test them. The runs have a frozen core, and on our test molecules r²SCAN's 2p shifts of Al, Si, P and S were on average 6 to 7% larger than all-electron PySCF's, by up to 0.6 eV, and some metals' were off by as large a share or more. A small shift whose initial- and final-state parts nearly cancel can be off by a larger one. A member with unlike atoms of an element gives the sort that its note names. Unless the quantity names an element, that atom can be of another element from one member to the next, as the one that binds comes first. Outside metals each face has its own zero, its vacuum level, so a change of binding energy between faces includes that of their potentials, and spectra wouldn't show it as it stands. Members can differ in their site and coverage, and their own records have the known errors."], "members": [{"member": "MeOH", "note": "1s of O in CH3O, bonded to C, and to 3 Ti of the surface; counted from free MeOH's O bonded to H and C; its sort is unchecked against measurements", "r²SCAN": -2.12, "RPBE": -2.4, "PBEsol": -2.14}, {"member": "EtOH", "note": "1s of O in C2H5O, bonded to C, and to 3 Ti of the surface; counted from free EtOH's O bonded to H and C; its sort is unchecked against measurements", "r²SCAN": -1.87, "RPBE": -2.13, "PBEsol": -1.87}, {"member": "iPrOH", "note": "1s of O in C3H7O, bonded to C, and to 3 Ti of the surface; counted from free iPrOH's O bonded to H and C; its sort is unchecked against measurements", "r²SCAN": -1.71, "RPBE": -1.97, "PBEsol": -1.72}], "agreement": {"margin": 0.1, "all methods": {"on_each_member's_sign": {"agree": 3, "disagree": 0}, "on_each_pair's_order": {"agree": 3, "disagree": 0}}, "RPBE against r²SCAN": {"on_each_member's_sign": {"agree": 3, "disagree": 0}, "on_each_pair's_order": {"agree": 3, "disagree": 0}, "mean_difference": -0.267, "mean_absolute_difference_as_percent_of_the_mean_size": 14.0, "mean_absolute_difference_in_changes_between_members_as_percent_of_their_mean_size": 4.9}, "PBEsol against r²SCAN": {"on_each_member's_sign": {"agree": 3, "disagree": 0}, "on_each_pair's_order": {"agree": 3, "disagree": 0}, "mean_difference": -0.01, "mean_absolute_difference_as_percent_of_the_mean_size": 0.5, "mean_absolute_difference_in_changes_between_members_as_percent_of_their_mean_size": 4.9}}}, {"quantity": "C 1s binding energy from the Fermi level, in eV", "methods_and_checks": ["Plane-wave PAW DFT in VASP 6.6.1, as the difference of total energies with and without a core hole, corrected on a surface for the hole's periodic images. Each functional takes the same structure, which r²SCAN+rVV10 in our DFT code relaxed, mostly from a learned potential's proposal. Each element's binding energies are tied to one measured line, so the functionals' agreement on their size shows little, and it's their changes between members that test them. The runs have a frozen core, and on our test molecules r²SCAN's 2p shifts of Al, Si, P and S were on average 6 to 7% larger than all-electron PySCF's, by up to 0.6 eV, and some metals' were off by as large a share or more. A small shift whose initial- and final-state parts nearly cancel can be off by a larger one. A member with unlike atoms of an element gives the sort that its note names. Unless the quantity names an element, that atom can be of another element from one member to the next, as the one that binds comes first. Outside metals each face has its own zero, its vacuum level, so a change of binding energy between faces includes that of their potentials, and spectra wouldn't show it as it stands. Members can differ in their site and coverage, and their own records have the known errors."], "members": [{"member": "MeOH", "note": "1s of C in CH3O, bonded to 3 H and O; its sort is unchecked against measurements", "r²SCAN": 286.45, "RPBE": 286.38, "PBEsol": 286.34}, {"member": "EtOH", "note": "1s of C in C2H5O, bonded to 2 H, O and C; its sort is unchecked against measurements", "r²SCAN": 286.66, "RPBE": 286.59, "PBEsol": 286.58}, {"member": "iPrOH", "note": "1s of C in C3H7O, bonded to H, O and 2 C; its sort is unchecked against measurements", "r²SCAN": 286.78, "RPBE": 286.71, "PBEsol": 286.73}], "agreement": {"margin": 0.1, "all methods": {"on_each_member's_sign": {"agree": 3, "disagree": 0}, "on_each_pair's_order": {"agree": 3, "disagree": 0}}, "RPBE against r²SCAN": {"on_each_member's_sign": {"agree": 3, "disagree": 0}, "on_each_pair's_order": {"agree": 3, "disagree": 0}, "mean_difference": -0.07, "mean_absolute_difference_as_percent_of_the_mean_size": 0.0, "mean_absolute_difference_in_changes_between_members_as_percent_of_their_mean_size": 0.0}, "PBEsol against r²SCAN": {"on_each_member's_sign": {"agree": 3, "disagree": 0}, "on_each_pair's_order": {"agree": 3, "disagree": 0}, "mean_difference": -0.08, "mean_absolute_difference_as_percent_of_the_mean_size": 0.0, "mean_absolute_difference_in_changes_between_members_as_percent_of_their_mean_size": 18.2}}}, {"quantity": "shift from the substrate's own line, of a surface atom that the species has changed, in eV", "methods_and_checks": ["Plane-wave PAW DFT in VASP 6.6.1, as the difference of total energies with and without a core hole, corrected on a surface for the hole's periodic images. Each functional takes the same structure, which r²SCAN+rVV10 in our DFT code relaxed, mostly from a learned potential's proposal. Each element's binding energies are tied to one measured line, so the functionals' agreement on their size shows little, and it's their changes between members that test them. The runs have a frozen core, and on our test molecules r²SCAN's 2p shifts of Al, Si, P and S were on average 6 to 7% larger than all-electron PySCF's, by up to 0.6 eV, and some metals' were off by as large a share or more. A small shift whose initial- and final-state parts nearly cancel can be off by a larger one. A member with unlike atoms of an element gives the sort that its note names. Unless the quantity names an element, that atom can be of another element from one member to the next, as the one that binds comes first. Outside metals each face has its own zero, its vacuum level, so a change of binding energy between faces includes that of their potentials, and spectra wouldn't show it as it stands. Members can differ in their site and coverage, and their own records have the known errors."], "members": [{"member": "MeOH", "note": "2p3/2 of surface Ti bonded to 9 Ti, and to O of the species; its sort is unchecked against measurements", "r²SCAN": 0.06, "RPBE": 0.06, "PBEsol": 0.07}, {"member": "EtOH", "note": "2p3/2 of surface Ti bonded to 9 Ti, and to O of the species; its sort is unchecked against measurements", "r²SCAN": 0.06, "RPBE": 0.07, "PBEsol": 0.08}, {"member": "iPrOH", "note": "2p3/2 of surface Ti bonded to 9 Ti, and to O of the species; its sort is unchecked against measurements", "r²SCAN": 0.07, "RPBE": 0.08, "PBEsol": 0.09}], "agreement": {"margin": 0.1, "all methods": {"on_each_member's_sign": {"agree": 0, "disagree": 0, "too_close_to_tell": 3}, "on_each_pair's_order": {"agree": 0, "disagree": 0, "too_close_to_tell": 3}}, "RPBE against r²SCAN": {"on_each_member's_sign": {"agree": 0, "disagree": 0, "too_close_to_tell": 3}, "on_each_pair's_order": {"agree": 0, "disagree": 0, "too_close_to_tell": 3}, "mean_difference": 0.00667, "mean_absolute_difference_as_percent_of_the_mean_size": null, "mean_absolute_difference_in_changes_between_members_as_percent_of_their_mean_size": null}, "PBEsol against r²SCAN": {"on_each_member's_sign": {"agree": 0, "disagree": 0, "too_close_to_tell": 3}, "on_each_pair's_order": {"agree": 0, "disagree": 0, "too_close_to_tell": 3}, "mean_difference": 0.0167, "mean_absolute_difference_as_percent_of_the_mean_size": null, "mean_absolute_difference_in_changes_between_members_as_percent_of_their_mean_size": null}}}]}